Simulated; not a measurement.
{"formula": "Li3PtSc3O8", "space_group": "R-3m", "property": "refractive index and optical absorption", "method": {"name": "r²SCAN by independent particles, moved to HSE06's gap, without excitons, local fields, phonons or spin–orbit coupling", "program": "dft", "known_error": "In our tests on 54 crystals with direct gaps over 1.2 eV, it missed the refractive index measured below the gap by 3% on average, while Abbe numbers were about a quarter too high, and absorption near the edge was often only half the measured."}, "notes": ["If p, d or f levels of Pt form a band edge, spin–orbit coupling mixes them, which can brighten a weak or forbidden transition, though not one that parity forbids.", "If this gap lies between the filled and the empty d levels of Pt, excitations within that shell can absorb light far below it.", "The onsets share the error of HSE06's gap. We have no test on such crystals, and in our tests on nine compounds of Pd, Pt or Ir without moments, none an oxide, fluoride or chloride, HSE06 missed the measured gap by 0.3 eV on average, either way.", "Coordinates of k are in the reciprocal axes of the conventional cell.", "The remaining notes are on the crystal's structure and ground state.", "In our tests on compounds of Rh, Ir, Pd, Pt or Au with oxygen or a halogen, the gap in r²SCAN was typically 30 to 50% narrower than HSE06's, which may itself be too wide.", "With spin–orbit coupling a gap in r²SCAN is usually too narrow, so it needn't be nearer the real one than the gap without."], "caution": "Some of these results are doubtful; see the notes after them.", "structure": {"cell": {"a": 6.17, "c": 14.624}, "sites": [["Li", "9d", 0.5, 0, 0.5], ["Pt", "3a", 0, 0, 0], ["Sc", "9e", 0.5, 0, 0], ["O", "6c", 0, 0, 0.2586], ["O", "18h", 0.1602, 0.8398, 0.076]], "relaxed_in": "r²SCAN", "starting_structure": "a calculated one from the Alexandria database"}, "values": {"refractive_index_at_long_wavelengths": 2.02, "electronic_permittivity": 4.08, "refractive_index_at_589_nm": 2.06, "refractive_index_at_589_nm_by_polarisation": {"across c": 2.12, "along c": 1.95}, "birefringence_at_long_wavelengths": 0.161, "birefringence_at_589_nm": 0.176, "abbe_number": 33, "onset_of_direct_absorption_at_1_per_μm_eV": 4.57, "onset_above_band_gap_eV": 0.61, "onset_of_direct_absorption_at_10_per_μm_eV": 5.54, "direct_absorption_at_589_nm_per_μm": 0, "efficiency_of_an_ideal_solar_cell_0.5_μm_thick_by_direct_absorption_percent": 0.0}, "ground_state": {"method": "r²SCAN", "program": "dft", "energy_above_hull_meV_per_atom": 58, "magnetic_order": "none"}, "notes_on_the_results": {"notes": ["Every transition is moved up by 1.36 eV, which makes the least direct gap 3.96 eV, as in HSE06. That is also its band gap.", "The transition across r²SCAN's least direct gap, at the zone-boundary point k = (0, 0.5, 1), is forbidden or nearly so: its Kane energy 2|p|²/m is under 0.01 eV. The first transition at that point whose mean Kane energy is 1 eV or more lies 1.55 eV higher.", "Direct absorption that is under 1 per μm, but can still matter in a thick piece, begins at the least direct gap of 3.96 eV.", "The polarisations' onsets lie close together: their spread, from where one reaches 1 per μm to where all do, is 0.05 eV.", "Up to 11 eV, the mean ε₂, smoothed by 0.1 eV, has peaks of 6.3 at 6.7 eV, 4.5 at 8.9 eV and 6.1 at 10.5 eV.", "Spin–orbit coupling, which is left out, narrows the least direct gap by 0.13 eV, and may move the onsets by as much."]}, "run_times": {"this_property": ["HSE06 single point (15 atoms, 4×4×4 k-mesh): 17 s on 16 vCPUs (Intel Xeon).", "r²SCAN single point with independent-particle optics (15 atoms, 5×5×5 k-mesh, 113 bands, k·p interpolation between the k-points): 55 s on 4 vCPUs (Intel Xeon).", "r²SCAN single point with independent-particle optics (15 atoms, 5×5×5 k-mesh, 1 k-point for the optics, 43 empty bands): 17 s on 4 vCPUs (Intel Xeon).", "Together these used 9.3 vCPU-minutes."]}}